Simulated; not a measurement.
{"formula": "MgNb2O6", "space_group": "P4_2/mnm", "property": "surface energy and band edges", "of": {"face": "(1 0 0)", "termination": "3 O, with MgNb2 at 0.94 Å beneath it as cut"}, "method": {"name": "r²SCAN on a slab, with HSE06 for the band edges that are marked so", "program": "dft", "known_error": "In our tests on ten faces, ionisation energies were on average 0.4 eV off in HSE06 and 0.8 in r²SCAN, and up to 1.1 and 1.7 too low (MgO), and seven faces' affinities 0.3 and 0.4 eV off on average, and up to 0.9 and 1.2; the surface energy is untested."}, "notes": ["The cut breaks 9.2 Nb–O (1.99 Å) and 4.6 Mg–O (2.08 Å) bonds per nm², for the two new faces together.", "The slab is bare and stoichiometric. A learned potential (PET-OMat) chose its cut and starting positions, from which r²SCAN relaxed it, with its middle held. A reconstruction may have been missed.", "The remaining notes are on the crystal's structure and ground state.", "The gap in r²SCAN is typically 20 to 30% too narrow, by our tests."], "caution": "Some of these results are doubtful; see the notes after them.", "structure": {"cell": {"a": 4.728, "c": 9.184}, "sites": [["Mg", "2a", 0, 0, 0], ["Nb", "4e", 0, 0, 0.3322], ["O", "4f", 0.3107, 0.3107, 0], ["O", "8j", 0.298, 0.298, 0.3247]], "relaxed_in": "r²SCAN", "starting_structure": "a guess, made by putting other elements into another crystal's structure, and relaxing or resizing it with learned potentials", "slab": {"atoms": 90, "thickness_A": 23.6, "surface_cell": {"a": 4.73, "b": 9.18, "gamma": 90.0}}}, "values": {"surface_energy_J_per_m2": 1.03, "ionisation_energy_eV": 7.97, "electron_affinity_eV": 5.35, "ionisation_energy_hse06_eV": 8.72, "electron_affinity_hse06_eV": 5.14, "gap_at_face_eV": 2.62, "tensile_surface_stress_averaged_over_directions_N_per_m": -0.2, "outer_atoms_move_out_from_slab_middle_A": {"O": 0.08}}, "ground_state": {"method": "r²SCAN", "program": "dft", "energy_above_hull_meV_per_atom": 36, "magnetic_order": "none"}, "notes_on_the_results": {"notes": ["Relaxed in a learned potential, the crystal itself gains a little by distorting, which may have lowered this surface energy by up to 0.09 J/m².", "The remaining notes are on the crystal's structure and ground state.", "The crystal lies 36 meV per atom above another structure of this formula, a measured one (COD 9012222) in space group Pbcn."]}, "run_times": {"this_property": ["The learned potential PET-OMat, first guess at the structure, which DFT may not use (18 atoms): 8 s on 4 vCPUs (AMD EPYC).", "The learned potential PET-OMat, screening and relaxations of candidate slabs, 3 runs (at most 128 atoms): from 65 s (1 face) to 8.6 min (13 faces) on 16 vCPUs (AMD EPYC), summing to 12 min.", "r²SCAN relaxation in a fixed cell, 6 runs (cell with vacuum): from 25 s (54 atoms, 8 k-points, 7 steps) to 82 s (108 atoms, 8 k-points, 10 steps) on 16 vCPUs (AMD EPYC), summing to 4.3 min.", "r²SCAN single point, 7 runs (cell with vacuum): from 14 s (72 atoms, 6 k-points) to 44 s (108 atoms, 15 k-points) on 16 vCPUs (AMD EPYC), summing to 2.9 min.", "r²SCAN single point, 5 runs: from 12 s (18 atoms, 72 k-points) to 34 s (54 atoms, 6 k-points, cell with vacuum) on 4 vCPUs (AMD EPYC), summing to 99 s.", "r²SCAN single point with band energies, 3 runs (cell with vacuum): from 56 s (108 atoms, 9 k-points, bands at 14 k-points) to 2.0 min (90 atoms, 15 k-points, bands at 18 k-points) on 16 vCPUs (AMD EPYC), summing to 4.3 min.", "r²SCAN single point with band energies (18 atoms, 75 k-points, bands at 1 k-point): 8 s on 4 vCPUs (AMD EPYC).", "HSE06 single point with band energies (18 atoms, 75 k-points, bands at 1 k-point): 15 s on 16 vCPUs (AMD EPYC).", "HSE06 single point, 3 runs (cell with vacuum): from 82 s (54 atoms, 6 k-points) to 99 s (72 atoms, 4 k-points) on 16 vCPUs (AMD EPYC), summing to 4.7 min.", "Together these used 7.8 vCPU-hours.", "These runs were for 3 cuts of its faces together."]}}